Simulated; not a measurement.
{"formula": "Fe2Ni2Pd3", "space_group": "C2/m", "property": "relaxed structure and formation energy", "method": {"name": "r²SCAN", "program": "dft", "known_error": "On magnetic metals in our tests, it missed measured formation enthalpies by 0.08 eV per atom and volumes by 2% on average. Its competing phases and elements may have used any of our builds. Put on one zero, their energies agreed within 0.13 meV per atom in nine of ten, but about one magnetic run in fifty ended in another state."}, "notes": ["A learned potential took the relaxation's first steps, and DFT finished it. No distortion of lower symmetry was looked for, except any that an order of spins or orbitals brings, so the crystal may be unstable against one.", "The hull is built from a list of measured and predicted phases of these elements, in the same method. Most of those were relaxed by a learned potential and then loosely by DFT, which in a few left the potential's cell as it was.", "In our tests the cohesive energies of 22 transition metals missed by 0.4 eV per atom on average, and a compound carries its elements' errors in proportion.", "The states at the Fermi level are averaged over about 0.1 eV.", "A label such as Pd1 counts that element's sites, in the structure's order.", "The formation energy is relative to ferromagnetic bcc Fe, ferromagnetic fcc Ni and fcc Pd (ferromagnetic in r²SCAN, unlike the real metal; the moments lower that metal by about 10 meV per Pd atom).", "Our list of phases has no other structure of this formula, so none was compared.", "r²SCAN puts the magnetic metals Cr, Fe and Co too low in energy beside many of their compounds, so one that has been made can seem unstable, most of all where that element is among its competing phases. In our tests, the formation energies of CoSb, Co₂P, Zr₂Co, HfCo₂, FeGe, FeSi and Cr₃Si lay about 0.1 to 0.2 eV per atom above measured ones, but those of Pt's alloys with Cr or Fe (CrPt₃, FePt, FePt₃ and Fe₃Pt) lay about as far below.", "r²SCAN can give a metal moments that are too large, or that the real one lacks, and can choose the wrong order."], "structure": {"cell": {"a": 8.248, "b": 3.811, "c": 5.919, "beta": 100.52}, "sites": [["Fe", "4i", 0.2926, 0, 0.8284], ["Ni", "4i", 0.1442, 0, 0.4357], ["Pd", "2a", 0, 0, 0], ["Pd", "4i", 0.416, 0, 0.2797]], "relaxed_in": "r²SCAN", "before_relaxation": {"source": "a calculated one from the Alexandria database", "space_group": "C2/m", "cell": {"a": 8.359, "b": 3.812, "c": 5.968, "beta": 99.76}, "sites": [["Fe", "4i", 0.2913, 0, 0.8322], ["Ni", "4i", 0.1444, 0, 0.4331], ["Pd", "2a", 0, 0, 0], ["Pd", "4i", 0.4174, 0, 0.2821]]}}, "values": {"formation_energy_eV_per_atom": -0.075, "energy_above_hull_meV_per_atom": 74, "cohesive_energy_eV_per_atom": 4.49, "band_gap_eV": 0.0, "states_at_fermi_level_per_eV_per_atom": 0.75, "unenhanced_sommerfeld_coefficient_mJ_per_K2_per_mol_of_atoms": 1.76, "density_g_per_cm3": 9.96, "volume_Å3_per_atom": 13.07, "magnetic_order": "ferromagnetic", "kind_of_order_is_decided_in_this_method": true, "net_moment_μB_per_formula_unit": 8.85, "dimensions_of_bonding": 3, "is_polar": false, "nearest_neighbours_Å": {"Fe–Ni": 2.42, "Fe–Pd": 2.57, "Ni–Pd": 2.58}, "neighbours": {"Fe": "3 Ni (1 at 2.42 and 2 at 2.58 Å), 7 Pd at 2.57 to 2.78 Å and 2 Fe at 2.96 Å [cuboctahedron]", "Ni": "3 Fe (1 at 2.42 and 2 at 2.58 Å), 6 Pd at 2.58 to 2.72 Å and 3 Ni (2 at 2.60 and 1 at 2.63 Å) [cuboctahedron]", "Pd1": "2 Ni at 2.64 Å, 6 Fe (4 at 2.64 and 2 at 2.78 Å) and 4 Pd at 2.70 Å [cuboctahedron]", "Pd2": "4 Fe (2 at 2.57, 1 at 2.60 and 1 at 2.68 Å), 5 Ni (1 at 2.58, 2 at 2.65 and 2 at 2.72 Å) and 3 Pd (2 at 2.70 and 1 at 2.72 Å) [cuboctahedron]"}, "lowest_mixture_of_other_formulas": [{"formula": "FePd2", "space_group": "I4/mmm", "share_of_atoms": 0.482, "formation_energy_eV_per_atom": -0.161, "structure_is_from": "Alexandria"}, {"formula": "FeNi3", "space_group": "Pm-3m", "share_of_atoms": 0.357, "formation_energy_eV_per_atom": -0.13, "structure_is_from": "the Materials Project"}, {"formula": "Fe2NiPd6", "space_group": "Fmmm", "share_of_atoms": 0.161, "formation_energy_eV_per_atom": -0.155, "structure_is_from": "Alexandria"}], "energy_above_that_mixture_meV_per_atom": 74}, "run_times": {"relaxation_and_ground_state": ["The learned potential PET-OMat, first guess at the structure, which DFT may not use (7 atoms): 8 s on 4 vCPUs (Intel Xeon).", "r²SCAN single point, 2 runs (7 atoms): 14 s (480 k-points, light settings) and 15 s (108 k-points, spin-polarised) on 4 vCPUs (AMD EPYC).", "r²SCAN single point, 20 runs (spin-polarised): from 8 s (7 atoms, 540 k-points, light settings) to 45 s (14 atoms, 540 k-points) on 16 vCPUs (AMD EPYC), summing to 6.5 min.", "r²SCAN relaxation, 3 runs (spin-polarised): from 26 s (7 atoms, 480 k-points, 5 steps) to 76 s (14 atoms, 240 k-points, 6 steps) on 16 vCPUs (AMD EPYC), summing to 2.3 min.", "r²SCAN single point with band energies, 2 runs (7 atoms, 980 k-points, bands at 321 k-points, spin-polarised): 28 to 30 s each on 16 vCPUs (AMD EPYC).", "Together these used 2.6 vCPU-hours."]}}